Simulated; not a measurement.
{"fragment": "CH3", "formula": "CH3", "covered_by": "O*, 12 in the cell, or 11.9 a nm²", "face": "Rh(111)", "about": "Part of a network of reactions for the thermal atomic layer deposition of Rh on itself. The slab was cut from the crystal at rev-vdW-DF2's lattice (a = 3.811 Å), and is 6.6 Å thick, with its lowest 50% of atoms held. In rev-vdW-DF2's tests of this slab with Cl, CO and an adatom, a finer k-mesh than the energies' moved an energy of adsorption by up to 0.01 eV (0.6%), a wider cell (where the site was the same) by 0.04 eV (2.1%), and more held layers by 0.06 eV (3.0%), where the percentages are of those energies' mean size. The clean slab has no moment in rev-vdW-DF2, but r²SCAN+rVV10 has a magnetic state that is 3 meV an atom lower, which isn't used.", "method": "Plane-wave PAW DFT in our DFT code. rev-vdW-DF2 made the structures and vibrations, from starts that learned potentials proposed, and r²SCAN+rVV10, optB88-vdW and RPBE are single points on those structures. optB88-vdW is close kin to rev-vdW-DF2, so their agreement shows little. RPBE has no dispersion, so it binds large fragments too weakly, to the slab and to each other. A star marks what is adsorbed. Energies are electronic, with no zero-point energy unless they say so. PET-MAD ran with D3 dispersion. The slab is Rh64, with its lowest 32 atoms held, in a cell of 1.01 nm² by 22.5 Å, with a dipole correction. Its k-mesh is 2×2 shifted for structures and 3×3 shifted for energies, which are extrapolated from a Gaussian smearing of 0.2 eV. Each energy had a search for lower electronic states. rev-vdW-DF2's also tested for a magnet, and the other methods have spin only where it found one. In a bond or a structure the slab's atoms are marked (s) and the layer's (l), and z is from the slab's highest atom under the layer alone. Atoms count as bonded within 1.22 times the sum of their covalent radii plus 0.1 Å, and hollows of different stacking aren't told apart. Wavenumbers are with the slab held still, so by the reduced mass the stretch of a bond to one of its atoms is too low, by up to about half where that atom is much the lighter. The layer is held still too, so the stretch of a heavy atom's bond to one of its light atoms can be several times too low. The layer's copies are spectators, and whatever the equation names is added to them. Every structure has that same count, which stay whole on the slab but are arranged anew, and its energy is taken against the layer alone, as its own search arranged it, which needn't be the lowest way. What is added can squeeze the spectators into the rest of a small cell, which can cost more than on a wide face at this coverage. Only a metal atom that is added, bare or in a complex, may bond to spectators, and not if one of its ligands is their like. Any other bond to one counts as another species, and so as another step. Whether such a layer would form, or last at a process's temperature, isn't tested here.", "the_layer_alone_in_rev-vdW-DF2": {"copies_by_their_bonds": {"O to 3 Rh": 12}}, "known_errors": ["Against 9 binding energies of H, O and small molecules on Ru, Rh and Ir, derived from measurements, the mean absolute error was 0.33 eV (29% of the mean size) in rev-vdW-DF2, 0.49 (43%) in r²SCAN+rVV10, 0.33 (29%) in optB88-vdW and 0.29 (25%) in RPBE. In rev-vdW-DF2, all of them were too strong. RPBE's error is mostly that of NH₃ and two alkanes, which it binds too weakly or not at all. In rev-vdW-DF2, 7 differences between them of over 0.2 eV (0.61 on average) were 25% off, and 100% had the right sign. So rev-vdW-DF2 missed our pass mark (0.2 eV and 25%, with differences under 50% off and 85% right in sign). Trends between faces are barely tested. No measured case had a halogen, a precursor or a large ligand, or was on Mo or a compound.", "That check is of clean faces. Among spectators only two values were checked, water's binding among O on Ru and CO's barrier to burning among O on Rh (with 0.44 of a layer, against the measured 0.5), and the mean absolute error was 0.18 eV (20% of the mean size) in rev-vdW-DF2, 0.33 (37%) in r²SCAN+rVV10, 0.18 (21%) in optB88-vdW and 0.27 (30%) in RPBE. These are too few for a pass.", "A lower arrangement may exist. A fragment that is no step's reactant has seldom had such a start.", "Of 161 random states and tops on covered faces, a search twice as long from another seed found one lower by over 0.1 eV for 29 (18%), by 1.12 eV at most, and only a higher one for 25. It found one for 1 of the 2 that had none.", "In 14 random cases with no spin in the narrower cells, VASP's r²SCAN+rVV10 gave the saddles' heights over their two ends within 0.008 eV of this program's on average (1.0% of their mean size), and 0.04 eV at worst."], "search": "The learned potential PET-MAD relaxed 72 starts, and then 32 changes to the lowest. Some were set aside, as it bonded to a spectator (14 starts). Another learned potential relaxed the lowest again. DFT relaxed 4 of the proposed structures.", "reaction": "CH3(g) → CH3*", "its_energy_eV": {"covered": {"rev-vdW-DF2": -1.88, "r²SCAN+rVV10": -1.85, "optB88-vdW": -1.88, "RPBE": -1.26, "range": "0.62 eV, 36% of their mean size (0.03 eV without RPBE)", "signs": "agree"}, "clean": {"rev-vdW-DF2": -2.13, "r²SCAN+rVV10": -2.13, "optB88-vdW": -1.99, "RPBE": -1.41}}, "rise_from_the_clean_face_eV": {"rev-vdW-DF2": 0.25, "r²SCAN+rVV10": 0.28, "optB88-vdW": 0.11, "RPBE": 0.15, "range": "0.17 eV, 86% of their mean size (0.17 eV without RPBE)", "signs": "agree"}, "in_rev-vdW-DF2": {"bonded": "C to 1 Rh", "bonded_on_the_clean_face": "C to 3 Rh", "bonds_to_the_slab_Å": {"C1–Rh(s)": [2.1]}, "own_bonds_Å": {"C1–H2": 1.1, "C1–H3": 1.1, "C1–H4": 1.1}, "bader_charge_e": 0.01, "bader_charges_e": {"C1": -0.14, "H2": 0.04, "H3": 0.04, "H4": 0.06}, "work_function_eV": {"the_layer_alone": 6.73, "with_it": 6.42}, "wavenumbers_cm-1": "114 162 195 446 715 728 1153 1369 1373 2949 3057 3061", "to_the_nearest_spectators_Å": ["H4–O(l) 2.36", "C1–O(l) 3.02", "C1–O(l) 3.08"], "structure_Å": "C1 0.00 0.00 1.99; H2 0.89 -0.55 2.33; H3 -0.92 -0.49 2.33; H4 0.03 1.05 2.31; Rh(s) 0.01 0.00 -0.11; O(l) 0.00 3.14 1.22; O(l) 0.01 -2.91 1.18; O(l) -2.52 1.56 1.15"}, "run_times": ["a search for a fragment's layers with the learned potential PET-MAD (84 atoms): 712 s on 16 vCPUs (AMD EPYC).", "anneals by molecular dynamics, and relaxations with a learned potential, and not DFT (76 atoms): 110 s on one shared H100.", "relaxations with a learned potential, and not DFT, 2 runs (76 to 80 atoms): 1 s each on one shared H100.", "rev-vdW-DF2 relaxation of a slab in our DFT code, 8 runs (76 to 80 atoms): 27 to 133 s each on 16 vCPUs (AMD EPYC, Intel Xeon).", "rev-vdW-DF2 single point on a slab in our DFT code, with a search for lower electronic states, 3 runs (76 to 80 atoms): 16 to 617 s each on 16 vCPUs (AMD EPYC, Intel Xeon).", "a search for a fragment's poses with the learned potential PET-MAD (68 atoms): 104 s on 16 vCPUs (AMD EPYC).", "a search for a fragment's poses among spectators with the learned potential PET-MAD (80 atoms): 278 s on 16 vCPUs (AMD EPYC).", "r²SCAN+rVV10 single point on a slab in our DFT code, with a search for lower electronic states, 2 runs (76 to 80 atoms): 114 to 195 s each on 16 vCPUs (AMD EPYC).", "optB88-vdW single point on a slab in our DFT code, with a search for lower electronic states, 2 runs (76 to 80 atoms): 37 to 78 s each on 16 vCPUs (AMD EPYC, Intel Xeon).", "RPBE single point on a slab in our DFT code, with a search for lower electronic states, 2 runs (76 to 80 atoms): 30 to 40 s each on 16 vCPUs (AMD EPYC).", "rev-vdW-DF2 force constants of an adsorbate by finite differences in our DFT code (80 atoms): 326 s on 16 vCPUs (AMD EPYC)."]}